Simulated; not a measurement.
{"formula": "Ba2MgTe3O12", "space_group": "R-3m", "property": "large polarons", "method": {"name": "r²SCAN, by Fröhlich's model and Feynman's solution of it, from the band masses, the Born charges and the vibrations at Γ", "program": "dft", "known_error": "In our tests on six simple semiconductors and halides, the electrons' coupling lay within 20% of the value that follows from measurements in five (listed by Devreese, arXiv:cond-mat/0004497) and was half of it in CuCl (whose measured phonon we took from memory), and holes, edges of d or f bands and compounds of Pb, Bi or Po weren't tested."}, "notes": ["The values leave out spin–orbit coupling.", "The remaining notes are on the crystal's structure and ground state.", "The gap in r²SCAN is typically 20 to 30% too narrow, by our tests."], "caution": "Some of these results are doubtful; see the notes after them.", "structure": {"cell": {"a": 7.28, "c": 17.138}, "sites": [["Ba", "6c", 0, 0, 0.3505], ["Mg", "3a", 0, 0, 0], ["Te", "9d", 0.5, 0, 0.5], ["O", "18h", 0.1307, 0.8693, 0.1916], ["O", "18h", 0.1389, 0.8611, 0.9392]], "relaxed_in": "r²SCAN", "starting_structure": "a calculated one from the Alexandria database"}, "values": {"electron_frohlich_coupling": null, "electron_polaron_binding_meV": null, "electron_polaron_mass_m_e": null, "hole_frohlich_coupling": null, "hole_polaron_binding_meV": null, "hole_polaron_mass_m_e": null, "mean_longitudinal_polar_phonon_meV": null}, "ground_state": {"method": "r²SCAN", "program": "dft", "energy_above_hull_meV_per_atom": 55, "magnetic_order": "none"}, "notes_on_the_results": {"notes": ["A vibration at Γ is imaginary, at 28i cm⁻¹, so the crystal would distort. That vibration's kinetic energy is 65% Ba, 20% Te and 14% O. The model can't be solved with that vibration. ε∞, which doesn't depend on the vibrations, is 3.52."]}, "run_times": {"this_property": ["r²SCAN DFPT Γ-point phonons, permittivity and Born charges with their ground state (18 atoms, 4×4×4 k-mesh, further k-points of its own for the field's response): 64 s on 16 vCPUs (Intel Xeon).", "r²SCAN single point with band energies, 2 runs (18 atoms, 50 k-points): 11 s (bands at 56 k-points) and 33 s (bands at 204 k-points) on 16 vCPUs (Intel Xeon).", "r²SCAN single point with band energies (18 atoms, 50 k-points, bands at 1 k-point): 9 s on 4 vCPUs (Intel Xeon).", "Together these used 29 vCPU-minutes."]}}